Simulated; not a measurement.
{"formula": "Hg2CdS3", "space_group": "Cc", "property": "electric field gradients and quadrupole couplings", "method": {"name": "r²SCAN+rVV10", "program": "dft", "known_error": "These runs use's own PAW data, which differ from the ground state's."}, "notes": ["The gradients are for atoms at rest. Vzz is the tensor's principal value of largest size. A coupling is the size of eQVzz/h, for the isotope's tabulated quadrupole moment Q (Stone, IAEA, INDC(NDS)-0833, 2021). A site's number counts its element's sites in the structure's order.", "Spin–orbit coupling is left out, which can move the gradients at and beside Hg. In our tests it moved some heavy elements' by next to nothing, and Bi's in Bi₂Se₃ by over half.", "The remaining notes are on the crystal's structure and ground state.", "The ground state's two gaps alone don't show whether spin–orbit coupling has inverted the bands."], "caution": "Some of these results are doubtful; see the notes after them.", "structure": {"cell": {"a": 7.199, "b": 12.47, "c": 7.207, "beta": 109.51}, "sites": [["Hg", "4a", 0.0004, 0.0829, 0.0005], ["Hg", "4a", -0.0001, 0.2512, 0.4999], ["Cd", "4a", 0.0006, 0.4166, 0.0011], ["S", "4a", 0.1238, 0.2509, 0.8758], ["S", "4a", 0.1239, 0.4184, 0.3735], ["S", "4a", 0.1274, 0.084, 0.3764]], "relaxed_in": "r²SCAN+rVV10", "starting_structure": "a calculated one from the Alexandria database"}, "values": {"sites": {"Hg1": {"Vzz_1e21_V_per_m2": 0.51, "asymmetry": 0.36, "Vzz_axis": "at 39° to its shortest bond (to S)", "isotope": "201Hg", "quadrupole_coupling_size_MHz": 4.81, "highest_NQR_line_MHz": 2.46}, "Hg2": {"Vzz_1e21_V_per_m2": -0.63, "asymmetry": 0.4, "Vzz_axis": "at 22° to its shortest bond (to S)", "isotope": "201Hg", "quadrupole_coupling_size_MHz": 5.91, "highest_NQR_line_MHz": 3.03}, "Cd": {"Vzz_1e21_V_per_m2": -0.31, "asymmetry": 0.45}, "S1": {"Vzz_1e21_V_per_m2": -2.57, "asymmetry": 0.06, "isotope": "33S", "quadrupole_coupling_size_MHz": 4.31, "highest_NQR_line_MHz": 2.16}, "S2": {"Vzz_1e21_V_per_m2": -2.56, "asymmetry": 0.99, "isotope": "33S", "quadrupole_coupling_size_MHz": 4.3, "highest_NQR_line_MHz": 2.48}, "S3": {"Vzz_1e21_V_per_m2": -2.63, "asymmetry": 0.02, "isotope": "33S", "quadrupole_coupling_size_MHz": 4.41, "highest_NQR_line_MHz": 2.2}}}, "ground_state": {"method": "r²SCAN+rVV10", "program": "dft", "energy_above_hull_meV_per_atom": 32, "magnetic_order": "none"}, "notes_on_the_results": {"notes": ["We haven't compared a gradient at Hg1 and Hg2 with measurement, so the known error doesn't cover it.", "Where the asymmetry is near 1, Vzz's sign and axis say little.", "The remaining notes are on the crystal's structure and ground state.", "In r²SCAN+rVV10, a gap as narrow as this crystal's is often half the real one, or less."]}, "run_times": {"this_property": ["r²SCAN+rVV10 single point with electric field gradients (12 atoms, 135 k-points): 51 s on 4 vCPUs (Intel Xeon)."]}}